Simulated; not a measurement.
{"material": "amorphous HfTiO₄ on Si", "family": "amorphous insulators on silicon, germanium and other cubic channels", "design": {"channel": "Si", "host": "Ti", "guest": "Hf", "share": 0.5, "nitrogen": 0}, "what": "one cell of amorphous HfTiO₄", "formula": "Hf17Ti17O68", "method": "Quenched from the melt with the learned potential PET-MAD, which also gave the vibrations, and relaxed with its cell in r²SCAN (our DFT code). The gap with vibrations is from one snapshot, so its difference from the gap at rest is noisy. A gap is at Γ. It passes over one filled level for every 20 anions, and up to as many empty ones that are spread over fewer than ten atoms. The optical permittivity is from r²SCAN in VASP.", "check_against_measurements": {"summary": "This method failed its check, against internal photoemission from one group on 12 channels and photoemission from seven groups on silicon. Between channels, a change in the insulator's conduction edge over the channel's valence edge was 0.68 eV off (root mean square), where 0.5 was allowed and predicting no change gives 0.70. A change of insulator was 0.69 eV off for electrons, against 0.64, and 0.87 for holes, against 0.92. Without silica, both were about twice as far off as predicting no change. Against internal photoemission, the conduction edges of insulators other than silica lay 0.5 eV too low on silicon, on average, and 0.5 eV too high on germanium. Barriers for holes were 0.7 eV too high on average, and Al₂O₃'s and HfO₂'s on silicon 0.9 to 2.3 eV too high. Nine of the alloy channels weren't compared, SiGe among them. The channel's gap, which the barrier for electrons subtracts, is unchecked, as are the density, the permittivity and the bonds.", "properties": {}}, "caveats": ["By our own rule, a cell is partly crystallised if its cations' strongest Bragg peak is over half a perfect crystal's. Glassy ones have 0.15 to 0.4 of it, and some lie between.", "The hybrid's gaps of these glasses can miss those of real films by about 2 eV either way. Silica's is 9.9 eV against a measured 8.9 (Afanas'ev and Stesmans, 2000)."], "quench_ps": 13.8, "partly_crystallised": false, "density_g_cm3": 6.201, "optical_permittivity_zz": 4.388, "gap_ev": {"r2scan": 3.611, "hse06": 4.793, "dielectric_dependent_pbe0": 5.349, "dielectric_dependent_pbe0_with_vibrations": 5.184}, "cations": {"Hf": {"anions_around": 6.471, "median_bond_angstrom": 2.11}, "Ti": {"anions_around": 5.353, "median_bond_angstrom": 1.915}}, "largest_force_left_ev_angstrom": 0.041, "structure_from_learned_potential": {"lattice_angstrom": [[10.993, 0.0, 0.0], [0.0, 10.993, 0.0], [0.0, 0.0, 10.993]], "sites_fractional": [["O", 0.0501, 0.7615, 0.744], ["O", 0.5996, 0.4834, 0.4808], ["O", 0.8855, 0.455, 0.8198], ["O", 0.7821, 0.7488, 0.133], ["Ti", 0.3804, 0.5114, 0.7549], ["O", 0.6189, 0.7614, 0.4771], ["O", 0.3684, 0.5089, 0.3911], ["O", 0.0781, 0.1284, 0.6694], ["O", 0.4389, 0.2884, 0.4048], ["Ti", 0.1151, 0.4542, 0.1844], ["Hf", 0.6067, 0.0448, 0.8243], ["Hf", 0.3272, 0.3782, 0.0238], ["O", 0.0663, 0.3129, 0.5004], ["O", 0.2709, 0.9779, 0.0919], ["Hf", 0.2584, 0.3621, 0.432], ["O", 0.0002, 0.7194, 0.2664], ["O", 0.6145, 0.2239, 0.9346], ["Hf", 0.743, 0.8289, 0.598], ["Ti", 0.9629, 0.3722, 0.6163], ["O", 0.7563, 0.3792, 0.0338], ["O", 0.9577, 0.8936, 0.0776], ["O", 0.8739, 0.2508, 0.6798], ["O", 0.6676, 0.3914, 0.7285], ["O", 0.6882, 0.9423, 0.9881], ["Hf", 0.3581, 0.8549, 0.2081], ["O", 0.1087, 0.7382, 0.0392], ["Hf", 0.463, 0.1427, 0.5306], ["Ti", 0.9729, 0.2022, 0.091], ["O", 0.2626, 0.1062, 0.8282], ["O", 0.0158, 0.5511, 0.6188], ["O", 0.3872, 0.7605, 0.0526], ["O", 0.8743, 0.9588, 0.6268], ["O", 0.53, 0.1442, 0.6938], ["O", 0.855, 0.7633, 0.4403], ["Ti", 0.307, 0.9872, 0.9307], ["Hf", 0.5301, 0.4291, 0.316], ["O", 0.1001, 0.1247, 0.1455], ["Hf", 0.0273, 0.8654, 0.3823], ["Ti", 0.8285, 0.437, 0.1825], ["Ti", 0.951, 0.7102, 0.1091], ["Ti", 0.2846, 0.8696, 0.4733], ["O", 0.3748, 0.9885, 0.5302], ["Hf", 0.0897, 0.1181, 0.4852], ["O", 0.2695, 0.4918, 0.6174], ["O", 0.9964, 0.9953, 0.8607], ["Ti", 0.0417, 0.4058, 0.892], ["Ti", 0.5884, 0.0152, 0.2813], ["Hf", 0.9233, 0.6311, 0.7824], ["Ti", 0.5615, 0.8166, 0.0093], ["O", 0.9046, 0.7337, 0.9238], ["O", 0.9549, 0.3313, 0.2069], ["O", 0.9655, 0.533, 0.1014], ["O", 0.3904, 0.7741, 0.367], ["O", 0.8378, 0.4624, 0.5339], ["O", 0.2256, 0.1709, 0.3809], ["O", 0.1352, 0.9392, 0.5224], ["O", 0.5097, 0.5747, 0.6633], ["O", 0.3244, 0.7379, 0.5715], ["O", 0.9732, 0.0378, 0.3802], ["O", 0.7718, 0.6626, 0.6755], ["O", 0.8161, 0.5651, 0.2985], ["O", 0.2361, 0.5407, 0.1071], ["Ti", 0.6191, 0.2802, 0.0937], ["Hf", 0.9563, 0.5949, 0.4297], ["O", 0.4884, 0.3837, 0.1321], ["Ti", 0.6813, 0.5069, 0.6216], ["O", 0.3538, 0.2009, 0.0512], ["O", 0.9427, 0.2582, 0.9308], ["O", 0.6903, 0.3582, 0.2498], ["O", 0.3933, 0.5257, 0.9299], ["O", 0.6055, 0.1391, 0.1774], ["O", 0.1339, 0.3518, 0.0247], ["O", 0.552, 0.8467, 0.1984], ["O", 0.1992, 0.8848, 0.3099], ["O", 0.4681, 0.9487, 0.9123], ["O", 0.2415, 0.3397, 0.2326], ["O", 0.6383, 0.9082, 0.7133], ["O", 0.7782, 0.1099, 0.8171], ["O", 0.0944, 0.495, 0.3465], ["O", 0.6067, 0.6995, 0.9325], ["Hf", 0.7718, 0.2954, 0.8512], ["Ti", 0.9258, 0.0734, 0.731], ["O", 0.2986, 0.2424, 0.5885], ["O", 0.218, 0.8561, 0.8837], ["O", 0.32, 0.3473, 0.8271], ["O", 0.0951, 0.5606, 0.8674], ["Hf", 0.4665, 0.6449, 0.4778], ["O", 0.2975, 0.6551, 0.7815], ["Hf", 0.2605, 0.6664, 0.9631], ["Hf", 0.1721, 0.6541, 0.6419], ["Ti", 0.2257, 0.2346, 0.7361], ["Hf", 0.7035, 0.7327, 0.299], ["O", 0.4109, 0.0234, 0.2707], ["O", 0.5643, 0.6121, 0.2947], ["O", 0.5996, 0.0698, 0.4336], ["O", 0.0944, 0.7153, 0.4819], ["Hf", 0.2717, 0.1384, 0.1991], ["O", 0.7443, 0.9315, 0.2721], ["O", 0.8415, 0.1104, 0.1084], ["Ti", 0.8045, 0.9455, 0.1082], ["Ti", 0.042, 0.8466, 0.9068], ["O", 0.0926, 0.347, 0.7467]]}, "structure_after_r2scan": {"lattice_angstrom": [[10.924, 0.091, -0.076], [0.091, 11.077, -0.042], [-0.076, -0.042, 10.925]], "sites_fractional": [["O", 0.0485, 0.756, 0.7443], ["O", 0.6005, 0.4905, 0.48], ["O", 0.8834, 0.4538, 0.8191], ["O", 0.7804, 0.752, 0.132], ["Ti", 0.385, 0.5079, 0.7559], ["O", 0.6166, 0.7642, 0.4752], ["O", 0.3679, 0.5122, 0.3888], ["O", 0.0785, 0.1291, 0.6688], ["O", 0.4423, 0.2943, 0.4123], ["Ti", 0.1177, 0.4534, 0.1863], ["Hf", 0.6058, 0.0451, 0.826], ["Hf", 0.3299, 0.378, 0.0202], ["O", 0.066, 0.3128, 0.4983], ["O", 0.2741, 0.9802, 0.0888], ["Hf", 0.262, 0.3663, 0.4379], ["O", 0.9997, 0.7207, 0.2663], ["O", 0.6148, 0.2238, 0.9346], ["Hf", 0.7417, 0.829, 0.5966], ["Ti", 0.962, 0.3707, 0.6152], ["O", 0.7562, 0.3783, 0.033], ["O", 0.9575, 0.8924, 0.0779], ["O", 0.8727, 0.2511, 0.6784], ["O", 0.6631, 0.3908, 0.7271], ["O", 0.6854, 0.9435, 0.9898], ["Hf", 0.3573, 0.8569, 0.2092], ["O", 0.1088, 0.7365, 0.0394], ["Hf", 0.4606, 0.1414, 0.5302], ["Ti", 0.9702, 0.2026, 0.091], ["O", 0.2612, 0.1053, 0.8351], ["O", 0.016, 0.5489, 0.6171], ["O", 0.3876, 0.7608, 0.0526], ["O", 0.8745, 0.9583, 0.6215], ["O", 0.5262, 0.1439, 0.6948], ["O", 0.8526, 0.7646, 0.4383], ["Ti", 0.3052, 0.9776, 0.9264], ["Hf", 0.5299, 0.4321, 0.3153], ["O", 0.1011, 0.1256, 0.1417], ["Hf", 0.0242, 0.8684, 0.3827], ["Ti", 0.8282, 0.4377, 0.1813], ["Ti", 0.9491, 0.7088, 0.1088], ["Ti", 0.2841, 0.8699, 0.4768], ["O", 0.3753, 0.9871, 0.5344], ["Hf", 0.0946, 0.1205, 0.4832], ["O", 0.2706, 0.4879, 0.6114], ["O", 0.9955, 0.9918, 0.8573], ["Ti", 0.0401, 0.405, 0.895], ["Ti", 0.5901, 0.0172, 0.2828], ["Hf", 0.9235, 0.6278, 0.7826], ["Ti", 0.5617, 0.8158, 0.0089], ["O", 0.9026, 0.7331, 0.9227], ["O", 0.9577, 0.3333, 0.2062], ["O", 0.9654, 0.5329, 0.0995], ["O", 0.3904, 0.7766, 0.3687], ["O", 0.8352, 0.4627, 0.5352], ["O", 0.2334, 0.1692, 0.3826], ["O", 0.134, 0.9407, 0.523], ["O", 0.509, 0.5767, 0.6647], ["O", 0.3232, 0.7368, 0.5733], ["O", 0.9776, 0.0428, 0.3759], ["O", 0.7712, 0.6642, 0.6746], ["O", 0.8157, 0.5675, 0.2962], ["O", 0.2393, 0.5371, 0.1049], ["Ti", 0.6206, 0.2802, 0.0949], ["Hf", 0.9545, 0.5976, 0.4299], ["O", 0.4909, 0.3877, 0.1317], ["Ti", 0.6819, 0.5084, 0.6234], ["O", 0.3612, 0.2063, 0.0591], ["O", 0.9432, 0.2567, 0.9299], ["O", 0.6934, 0.3599, 0.2508], ["O", 0.4004, 0.5243, 0.9293], ["O", 0.6048, 0.1424, 0.1817], ["O", 0.1372, 0.3503, 0.0247], ["O", 0.5531, 0.8471, 0.2006], ["O", 0.197, 0.8839, 0.3097], ["O", 0.4681, 0.9439, 0.9067], ["O", 0.2394, 0.3405, 0.2393], ["O", 0.6408, 0.9094, 0.7147], ["O", 0.7772, 0.1101, 0.813], ["O", 0.0937, 0.4992, 0.3472], ["O", 0.6079, 0.6984, 0.9319], ["Hf", 0.7699, 0.2946, 0.8481], ["Ti", 0.9252, 0.0721, 0.7273], ["O", 0.2958, 0.2391, 0.5915], ["O", 0.2162, 0.8483, 0.8812], ["O", 0.3215, 0.346, 0.8268], ["O", 0.0943, 0.5571, 0.8698], ["Hf", 0.4654, 0.6463, 0.4775], ["O", 0.2958, 0.6479, 0.7814], ["Hf", 0.2614, 0.6632, 0.964], ["Hf", 0.1718, 0.6507, 0.6392], ["Ti", 0.2239, 0.2316, 0.7387], ["Hf", 0.6993, 0.7338, 0.297], ["O", 0.4115, 0.0236, 0.2715], ["O", 0.5629, 0.6122, 0.2923], ["O", 0.601, 0.068, 0.4373], ["O", 0.0909, 0.7176, 0.4835], ["Hf", 0.2734, 0.1404, 0.1983], ["O", 0.7472, 0.9339, 0.2733], ["O", 0.8388, 0.1123, 0.1081], ["Ti", 0.8046, 0.9478, 0.1099], ["Ti", 0.0393, 0.8434, 0.9069], ["O", 0.0917, 0.3466, 0.7482]]}, "run_times": ["r²SCAN and HSE06 on the channel's crystal in our DFT code (8 atoms): 26 s on 16 vCPUs (Intel Xeon).", "melt, quench and vibrations of the glass with PET-MAD, 6 runs (102 atoms): 2,140 to 2,190 s each on 4 vCPUs (AMD EPYC).", "r²SCAN relaxation of the glass in our DFT code, 6 runs (102 atoms): 198 to 529 s each on 16 vCPUs (AMD EPYC, Intel Xeon).", "levels of the glass in our DFT code, once with HSE06 and twice with dielectric-dependent PBE0, 6 runs (102 atoms): 435 to 1,007 s each on 16 vCPUs (AMD EPYC, Intel Xeon).", "melt and quench of the insulator on the channel with PET-MAD, 10 runs (218 atoms): 1,124 to 1,608 s each on 16 vCPUs (AMD EPYC).", "r²SCAN relaxation of the stack in our DFT code, 10 runs (218 atoms): 143 to 452 s each on 16 vCPUs (AMD EPYC)."]}